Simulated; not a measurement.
{"formula": "Ti3Rh2IrGa3", "space_group": "P-62m", "property": "relaxed structure and formation energy", "method": {"name": "r²SCAN", "program": "dft", "known_error": "On alloys and other crystals with few anions or none in our tests, it missed measured formation enthalpies by 0.05 eV per atom and volumes by 1.5% on average. Its competing phases and elements may have used any of our builds. Put on one zero, their energies agreed within 0.13 meV per atom in nine of ten, but about one magnetic run in fifty ended in another state."}, "notes": ["A learned potential took the relaxation's first steps, and DFT finished it. No distortion of lower symmetry was looked for, except any that an order of spins or orbitals brings, so the crystal may be unstable against one.", "The values with spin–orbit coupling rest on a further run, with no atom moved. All the others leave it out.", "The hull is built from a list of measured and predicted phases of these elements, in the same method. Most of those were relaxed by a learned potential and then loosely by DFT, which in a few left the potential's cell as it was.", "In our tests the cohesive energies of 22 transition metals missed by 0.4 eV per atom on average, and a compound carries its elements' errors in proportion.", "The states at the Fermi level are averaged over about 0.1 eV.", "The formation energy is relative to ω-Ti (lower in r²SCAN than its usual form), fcc Rh, fcc Ir and α-Ga.", "Our list of phases has no other structure of this formula, so none was compared."], "structure": {"cell": {"a": 7.209, "c": 2.978}, "sites": [["Ti", "3f", 0.3777, 0, 0], ["Rh", "2d", "1/3", "2/3", 0.5], ["Ir", "1a", 0, 0, 0], ["Ga", "3g", 0.7084, 0, 0.5]], "relaxed_in": "r²SCAN", "before_relaxation": {"source": "a calculated one from the Open Quantum Materials Database", "space_group": "P-62m", "cell": {"a": 7.276, "c": 2.964}, "sites": [["Ti", "3f", 0.3754, 0, 0], ["Rh", "2d", "1/3", "2/3", 0.5], ["Ir", "1a", 0, 0, 0], ["Ga", "3g", 0.7067, 0, 0.5]]}}, "values": {"formation_energy_eV_per_atom": -0.798, "energy_above_hull_meV_per_atom": 44, "cohesive_energy_eV_per_atom": 5.31, "band_gap_eV": 0.0, "states_at_fermi_level_per_eV_per_atom": 0.26, "unenhanced_sommerfeld_coefficient_mJ_per_K2_per_mol_of_atoms": 0.62, "density_g_per_cm3": 9.3, "volume_Å3_per_atom": 14.89, "magnetic_order": "none", "formation_energy_with_spin_orbit_eV_per_atom": -0.795, "band_gap_with_spin_orbit_eV": 0.0, "states_at_fermi_level_with_spin_orbit_per_eV_per_atom": 0.25, "dimensions_of_bonding": 3, "is_polar": false, "nearest_neighbours_Å": {"Rh–Ga": 2.57, "Ir–Ga": 2.58, "Ti–Rh": 2.71}, "neighbours": {"Ti": "4 Rh at 2.71 Å, 1 Ir at 2.72 Å, 6 Ga (2 at 2.81 and 4 at 2.89 Å) and 2 Ti at 2.98 Å", "Rh": "3 Ga at 2.57 Å, 6 Ti at 2.71 Å and 2 Rh at 2.98 Å", "Ir": "6 Ga at 2.58 Å, 3 Ti at 2.72 Å and 2 Ir at 2.98 Å", "Ga": "2 Rh at 2.57 Å, 2 Ir at 2.58 Å, 6 Ti (2 at 2.81 and 4 at 2.89 Å) and 2 Ga at 2.98 Å [anticuboctahedron]"}, "lowest_mixture_of_other_formulas": [{"formula": "Ti3RhIr2Ga3", "space_group": "P-62m", "share_of_atoms": 0.5, "formation_energy_eV_per_atom": -0.873, "structure_is_from": "OQMD"}, {"formula": "Rh2TiGa", "space_group": "I4/mmm", "share_of_atoms": 0.333, "formation_energy_eV_per_atom": -0.951, "structure_is_from": "OQMD"}, {"formula": "TiGa", "space_group": "P4/mmm", "share_of_atoms": 0.167, "formation_energy_eV_per_atom": -0.527, "structure_is_from": "the Materials Project"}], "energy_above_that_mixture_meV_per_atom": 44}, "notes_on_the_results": {"notes": ["No lower state came from starting with parallel or opposed spins.", "It has no gap, as the valence and conduction bands overlap, by at least 0.67 eV.", "With spin–orbit coupling it has no gap, as the valence and conduction bands overlap by at least 0.64 eV. Without it there is none, as they overlap by at least 0.67 eV. The two overlaps come from different k-points, so a change in them needn't all be the coupling's."]}, "run_times": {"relaxation_and_ground_state": ["The learned potential PET-MAD, first guess at the structure, which DFT may not use (9 atoms): 15 s on 4 vCPUs (AMD EPYC).", "r²SCAN single point, 8 runs (9 atoms): from 14 s (504 k-points, light settings) to 32 s (468 k-points, spin-polarised, light settings) on 4 vCPUs (AMD EPYC), summing to 2.8 min.", "r²SCAN single point, 5 runs (spin-polarised, light settings): from 15 s (9 atoms, 468 k-points) to 36 s (18 atoms, 324 k-points) on 16 vCPUs (AMD EPYC), summing to 2.1 min.", "r²SCAN relaxation (9 atoms, 325 k-points, 5 steps): 22 s on 4 vCPUs (AMD EPYC).", "r²SCAN single point with band energies, 2 runs (9 atoms, 468 k-points): 11 s (bands at 156 k-points) and 15 s (bands at 440 k-points) on 16 vCPUs (AMD EPYC).", "r²SCAN single point with band energies (9 atoms, 468 k-points, bands at 9 k-points): 16 s on 4 vCPUs (AMD EPYC).", "r²SCAN single point with density of states (9 atoms, 160 k-points, 1,280-point k-mesh for the density of states): 18 s on 4 vCPUs (AMD EPYC).", "r²SCAN+SOC single point with density of states (9 atoms, 160 k-points, 1,280-point k-mesh for the density of states): 11 s on 16 vCPUs (AMD EPYC).", "r²SCAN+SOC single point with band energies (9 atoms, 160 k-points, bands at 11 k-points): 36 s on 4 vCPUs (AMD EPYC).", "Together these used 61 vCPU-minutes."]}}